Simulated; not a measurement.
{"formula": "LaHS", "space_group": "P6_3/mmc", "property": "Bader charges", "method": {"name": "r²SCAN, with Bader's analysis of the density", "program": "our DFT code", "known_error": "In our tests on over 100 crystals, our DFT code's and VASP's mean charges of an element differed by 0.01 e in the median, and by about 0.3 e at most, in perchlorates, where our DFT code's match a calculation with all the electrons."}, "notes": ["A Bader charge is not an oxidation state: in a salt it's usually smaller, and in an alloy it also counts how the atoms share the space.", "Our own script averages the atoms' charges, and gives any maximum of the density on a bond between two like atoms of a non-metal or metalloid to those atoms.", "The remaining notes are on the crystal's structure and ground state.", "The gap in r²SCAN is typically 20 to 30% too narrow, by our tests."], "caution": "The crystal's structure or ground state is in some doubt; see the notes after the results.", "values": {"mean_charges_e": {"La": 1.89, "H": -0.6, "S": -1.29}, "mean_basin_volumes_Å3": {"La": 19.9, "H": 8.1, "S": 26.5}}, "structure": {"cell": {"a": 4.054, "c": 7.652}, "sites": [["La", "2c", "1/3", "2/3", 0.25], ["H", "2d", "1/3", "2/3", 0.75], ["S", "2a", 0, 0, 0]], "relaxed_in": "r²SCAN", "starting_structure": "a calculated one, made by putting other elements into a structure from the Materials Project or the Crystallography Open Database and relaxing it with the learned potential PET-OMat"}, "ground_state": {"method": "r²SCAN", "program": "our DFT code", "energy_above_hull_meV_per_atom": 0, "magnetic_order": "none"}, "notes_on_the_results": {"notes": ["The remaining notes are on the crystal's structure and ground state.", "Learned potentials relaxed some other structures of this formula and put them higher, and DFT didn't calculate them, so one may still be lower."]}, "run_times": {"this_property": ["Our DFT code, r²SCAN single point with Bader charges (6 atoms, 405 k-points): 7 s on 4 vCPUs (Intel Xeon)."]}}